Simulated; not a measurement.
{"formula": "MgPaI6", "space_group": "C2/m", "property": "effective masses", "method": {"name": "r²SCAN+rVV10 without spin–orbit coupling or phonons, as the bare bands' conductivity masses, averaged over each edge's carriers at 300 K", "program": "The DFT code and BoltzTraP2 26.3.1"}, "notes": ["A carrier's mass is the harmonic mean over directions.", "The distance to the next band is the least at one k-point, among the states within 0.1 eV of the edge.", "A density-of-states mass is that of one band with both spins which would hold as many carriers.", "The moments are held in their order, which a real crystal may have lost at 300 K. Another order, even of nearly the same energy, can halve or double a heavy mass.", "Values are capped at 50 mₑ. A heavier mass is only rough, and the interpolation's noise can make it far too light.", "In reality an actinide's 5f bands are much changed by spin–orbit coupling and by correlation, which are left out, so the figures for any edge that is made of them are only a rough guide.", "Coordinates of k are in the reciprocal axes of the conventional cell.", "The remaining notes are on the crystal's structure and ground state.", "Few compounds of Pa have been made, so a missing competing phase is likelier than usual.", "A partly filled 5f shell has several states in r²SCAN, and a calculation can end in one that is up to 0.1 eV per atom above the lowest, with another gap and another ranking of the magnetic orders.", "r²SCAN puts the filled 5f levels of protactinium too high and the empty ones too low, so the real gap may be much wider than r²SCAN's, as it was by 1.5 to 2 eV in our tests of three dioxides.", "With spin–orbit coupling a gap in r²SCAN+rVV10 is usually too narrow, so it needn't be nearer the real one than the gap without.", "r²SCAN+rVV10 can choose the wrong magnetic order, or give one to a crystal that really has none."], "caution": "Some of these results are doubtful; see the notes after them.", "values": {"electron_mass_mₑ": 9.7, "electron_masses_by_direction_mₑ": {"along [101]": 4.1, "along [10−1]": 18, "along b": "over 50"}, "electron_mass_within_layers_mₑ": 6.7, "electron_density_of_states_mass_mₑ": 9.4, "effective_density_of_conduction_states_at_300_K_per_cm3": 7.2e+20, "conduction_bottom_at": "zone-boundary point k = (0, 1, 0.5)", "distance_to_the_next_conduction_band_of_its_spin_eV": 0.0, "distance_to_the_conduction_bottom_of_the_other_spin_eV": 0.53, "hole_mass_mₑ": "over 50", "hole_masses_by_direction_mₑ": {"along b": "over 50", "along a": "over 50", "normal to the ab plane": "over 50"}, "hole_mass_within_layers_mₑ": "over 50", "hole_density_of_states_mass_mₑ": 22, "effective_density_of_valence_states_at_300_K_per_cm3": 2.5e+21, "valence_top_at": "Γ", "distance_to_the_next_valence_band_of_its_spin_eV": 1.14, "distance_to_the_valence_top_of_the_other_spin_eV": 1.17}, "structure": {"cell": {"a": 7.326, "b": 12.808, "c": 7.331, "beta": 109.48}, "sites": [["Mg", "2a", 0, 0, 0], ["Pa", "2d", 0, 0.5, 0.5], ["I", "4i", 0.2514, 0, 0.7517], ["I", "8j", 0.2369, 0.1635, 0.2402]], "relaxed_in": "r²SCAN+rVV10", "starting_structure": "a calculated one from the Alexandria database"}, "ground_state": {"method": "r²SCAN+rVV10", "program": "dft", "energy_above_hull_meV_per_atom": 33, "magnetic_order": "ferromagnetic", "kind_of_order_is_decided_in_this_method": false}, "notes_on_the_results": {"notes": ["Electrons, whose edge lies at the zone-boundary point k = (0, 1, 0.5): 4.12 mₑ along [101], 18.5 along [10−1] and 80 along b, with a harmonic mean of 9.69. Within the layers the mass runs from 4.11 mₑ along [101] to 18.5 along [10−1], with a harmonic mean of 6.73. Their density-of-states mass, that of one band with both spins which would hold as many carriers as all their valleys do, is 9.35 mₑ. At the edge's own wavevector, the next band of its spin lies 0.11 eV higher. Among the states within 0.1 eV of the edge, that vertical distance falls to zero. The other spin's edge lies about 0.53 eV higher.", "The valence band comes within 0.02 eV of its top at the zone-boundary point k = (0, 1, 0.5) too.", "Holes, whose edge lies at Γ: 790 mₑ along b, 1300 along a and 3100 normal to the ab plane, with a harmonic mean of 1300. Within the layers the mass runs from 1300 mₑ along a to 3100 normal to the ab plane, with a harmonic mean of 1800. Their band comes within 0.02 eV of that edge at the zone-boundary point k = (0, 1, 0.5), where the gap counts as direct. Their density-of-states mass, that of one band with both spins which would hold as many carriers as all their valleys do, is 21.5 mₑ. At the edge's own wavevector, the next band of its spin lies 1.30 eV lower. Among the states within 0.1 eV of the edge, that vertical distance falls to about 1.14 eV. The other spin's edge lies about 1.17 eV lower.", "HSE06 puts the conduction bottom at zone-boundary point k = (0, 1, 0), so the electrons' masses may differ from these.", "HSE06 puts the valence top at zone-boundary point k = (0, 1, 0), so the holes' masses may differ from these.", "The gap of these bands, 1.06 eV, is well under HSE06's, 2.94, so their edges may be other states than the real ones, or have other shapes.", "The remaining notes are on the crystal's structure and ground state.", "The ground state's moments on protactinium are the spins alone, without the orbital moments that spin–orbit coupling brings. The real moments on protactinium, and their order, may be quite different, or they may vanish.", "The magnetic order is undecided, since the lowest states are too close to rank with confidence. The spins lie 7.3 Å or more apart and hardly couple, so they would be paramagnetic at all but the lowest temperatures."], "on_the_method": {"known_error": "We have no test on magnets or on bands as narrow as its electrons' and holes', whose masses depend strongly on the functional, and whose real carriers often hop as small polarons."}}, "run_times": {"this_property": ["r²SCAN+rVV10 single point with band energies, 6 runs (8 atoms, 120 k-points, spin-polarised): from 14 s (bands at 1 k-point) to 70 s (bands at 320 k-points) on 16 vCPUs (Intel Xeon), summing to 3.8 min.", "BoltzTraP2, band interpolation and Boltzmann transport (8 atoms, 5 bands, 438 irreducible k-points): 5 s on 4 vCPUs (AMD EPYC).", "Together these used 61 vCPU-minutes."]}}